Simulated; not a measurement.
{"formula": "C8H10BLiO10", "space_group": "P-1", "property": "band gap under pressure", "method": {"name": "r²SCAN+rVV10, from cells of slightly less and more volume with the shape and atoms relaxed, at 0 K", "program": "dft", "known_error": "In our tests of r²SCAN on nine mostly stiff crystals without moments, the gap's dE/d ln V was on average 1.0 eV from the measured one and its dE/dP 7 meV per GPa, though a soft crystal's error per GPa can be many times that."}, "notes": ["Its molecules, chains or layers are only weakly bound to one another, so the modulus, and any slope per GPa, is rough.", "The remaining notes are on the crystal's structure and ground state.", "The gap in r²SCAN+rVV10 is typically 20 to 30% too narrow, by our tests."], "caution": "Some of these results are doubtful; see the notes after them.", "structure": {"cell": {"a": 8.617, "b": 8.596, "c": 9.04, "alpha": 112.15, "beta": 96.6, "gamma": 107.04}, "sites": [["Li", "2i", 0.0041, 0.0335, 0.3331], ["H", "2i", 0.069, 0.4019, 0.3297], ["H", "2i", 0.0846, 0.6426, 0.847], ["H", "2i", 0.1418, 0.6209, 0.6582], ["H", "2i", 0.1396, 0.3902, 0.9667], ["H", "2i", 0.1674, 0.3924, 0.7739], ["H", "2i", 0.22, 0.1765, 0.0373], ["H", "2i", 0.3198, 0.9247, 0.9579], ["H", "2i", 0.3447, 0.4688, 0.9409], ["H", "2i", 0.3435, 0.9361, 0.7681], ["H", "2i", 0.4198, 0.2428, 0.9948], ["B", "2i", 0.396, 0.7258, 0.3541], ["C", "2i", 0.0626, 0.6679, 0.7376], ["C", "2i", 0.1856, 0.8314, 0.4015], ["C", "2i", 0.2166, 0.3706, 0.8777], ["C", "2i", 0.2348, 0.8467, 0.2493], ["C", "2i", 0.2728, 0.9606, 0.8624], ["C", "2i", 0.2877, 0.1539, 0.9403], ["C", "2i", 0.3579, 0.2865, 0.5386], ["C", "2i", 0.4821, 0.4784, 0.6542], ["O", "2i", 0.0795, 0.8829, 0.4576], ["O", "2i", 0.0987, 0.8552, 0.7882], ["O", "2i", 0.1678, 0.9037, 0.1682], ["O", "2i", 0.2152, 0.192, 0.8134], ["O", "2i", 0.2188, 0.2493, 0.4607], ["O", "2i", 0.2744, 0.7554, 0.4556], ["O", "2i", 0.3581, 0.7856, 0.2256], ["O", "2i", 0.3797, 0.5365, 0.2817], ["O", "2i", 0.4315, 0.172, 0.5408], ["O", "2i", 0.4579, 0.6159, 0.6796]], "relaxed_in": "r²SCAN+rVV10", "starting_structure": "a measured one from the Crystallography Open Database"}, "values": {"gap_slope_with_pressure_meV_per_GPa": -48.7, "gap_slope_with_log_volume_eV": 0.57, "least_direct_gap_slope_with_log_volume_eV": 0.67, "hydrostatic_bulk_modulus_GPa": 11.8}, "ground_state": {"method": "r²SCAN+rVV10", "program": "dft", "energy_above_hull_meV_per_atom": 208, "band_gap_eV": 3.23, "magnetic_order": "none"}, "notes_on_the_results": {"notes": ["With 2% less and more volume (steps of 0.02 in ln V), and the shape and atoms relaxed, the pressure changes by +0.26 and −0.21 GPa, which is a bulk modulus of 11.8 GPa. Each 1% of volume changes a by 0.19%, b by 0.44% and c by 0.42%, and the angles too.", "The r²SCAN+rVV10 gap changes by −12 meV when squeezed and by +11 meV when stretched, so dE/d ln V is 0.57 eV and dE/dP is −48.7 meV per GPa.", "The least direct gap changes by −14 meV when squeezed and by +13 meV when stretched, so its dE/d ln V is 0.67 eV and its dE/dP is −57.2 meV per GPa.", "A slope of under 1 eV in the volume is within the method's error, so even its sign is unsure.", "The remaining notes are on the crystal's structure and ground state.", "Its volume ends 6% smaller than in the measured structure from which it began. The calculation leaves out thermal and zero-point expansion."]}, "run_times": {"this_property": ["r²SCAN+rVV10 relaxation in a fixed cell, 11 runs (60 atoms, 80 k-points): from 35 s (1 step) to 1.7 min (10 steps) on 16 vCPUs, summing to 13 min.", "r²SCAN+rVV10 single point with band energies, 3 runs (60 atoms, 3×3×3 k-mesh): from 13 s (bands at 55 k-points) to 24 s (bands at 63 k-points) on 16 vCPUs (AMD EPYC), summing to 61 s.", "Together these used 3.7 vCPU-hours."]}}